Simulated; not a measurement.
{"formula": "Cu7Ag3", "space_group": "P4/mmm", "property": "electric field gradients and quadrupole couplings", "method": {"name": "r²SCAN", "program": "dft", "known_error": "In our tests on 74 crystals, 83 quadrupole couplings of various elements lay typically 10% from the measured ones, and within 25% four times in five, though small ones can be far off."}, "notes": ["The gradients are for atoms at rest. Vzz is the tensor's principal value of largest size. A coupling is the size of eQVzz/h, for the isotope's tabulated quadrupole moment Q (Stone, IAEA, INDC(NDS)-0833, 2021). A site's number counts its element's sites in the structure's order."], "caution": "Some of these results are doubtful; see the notes after them.", "values": {"sites": {"Cu1": {"Vzz_1e21_V_per_m2": 0.1, "asymmetry": 0.0, "Vzz_axis": "along c", "isotope": "63Cu", "quadrupole_coupling_size_MHz": 0.518, "highest_NQR_line_MHz": 0.259}, "Cu2": {"Vzz_1e21_V_per_m2": 0.37, "asymmetry": 0.0, "Vzz_axis": "along c", "isotope": "63Cu", "quadrupole_coupling_size_MHz": 1.95, "highest_NQR_line_MHz": 0.975}, "Cu3": {"Vzz_1e21_V_per_m2": -0.09, "asymmetry": 0.0, "Vzz_axis": "along c", "isotope": "63Cu", "quadrupole_coupling_size_MHz": 0.504, "highest_NQR_line_MHz": 0.252}, "Cu4": {"Vzz_1e21_V_per_m2": -0.15, "asymmetry": 0.0, "Vzz_axis": "along c", "isotope": "63Cu", "quadrupole_coupling_size_MHz": 0.779, "highest_NQR_line_MHz": 0.389}, "Ag1": {"Vzz_1e21_V_per_m2": null}, "Ag2": {"Vzz_1e21_V_per_m2": -0.21, "asymmetry": 0.0}}}, "structure": {"cell": {"a": 2.847, "c": 16.306}, "sites": [["Cu", "1a", 0, 0, 0], ["Cu", "2g", 0, 0, 0.1738], ["Cu", "2h", 0.5, 0.5, 0.0868], ["Cu", "2h", 0.5, 0.5, 0.2605], ["Ag", "1d", 0.5, 0.5, 0.5], ["Ag", "2g", 0, 0, 0.3704]], "relaxed_in": "r²SCAN", "starting_structure": "a calculated one from the Open Quantum Materials Database"}, "ground_state": {"method": "r²SCAN", "program": "dft", "energy_above_hull_meV_per_atom": 50, "magnetic_order": "none"}, "notes_on_the_results": {"notes": ["In 10²¹ V/m², Vzz comes out as −0.19 (asymmetry 0.00) at Ag1. That isn't given as a value, since it changes much with the k-points.", "At Cu1, a coarser mesh of k-points changes the gradient by 18%.", "At Cu4, a coarser mesh of k-points changes the gradient by 17%.", "By Löwdin's projections, Cu1's d orbitals hold 9.80 electrons, and dxy + dx²−y² − (dxz + dyz)/2 − dz² is 0.00, with z along the axis of Vzz; Cu2's d orbitals hold 9.81 electrons, and dxy + dx²−y² − (dxz + dyz)/2 − dz² is 0.00, with z along the axis of Vzz; Cu4's d orbitals hold 9.82 electrons, and dxy + dx²−y² − (dxz + dyz)/2 − dz² is 0.00, with z along the axis of Vzz. These counts move charge from anions to cations, so they compare only between sites with like neighbours, and to about 0.03 electron. A positive imbalance makes Vzz more positive, but uneven p orbitals, which aren't counted, often outweigh it.", "At Ag2, a coarser mesh of k-points may change the gradient by up to a quarter, or by 0.04 × 10²¹ V/m² where it is small.", "The remaining notes are on the crystal's structure and ground state.", "The crystal's relaxation began in space group Pmmm with 10 atoms in the primitive cell, and ended within 0.03 Å of the higher symmetry of space group P4/mmm."]}, "run_times": {"this_property": ["r²SCAN single point with electric field gradients (10 atoms, 3,072 k-points): 63 s on 16 vCPUs (Intel Xeon).", "r²SCAN single point with electric field gradients (10 atoms, 1,452 k-points): 77 s on 4 vCPUs (Intel Xeon).", "r²SCAN single point (10 atoms, 676 k-points): 54 s on 4 vCPUs (Intel Xeon).", "Together these used 26 vCPU-minutes."]}}